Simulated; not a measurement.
{"formula": "Ni2TiTe3", "space_group": "P2_1/m", "property": "magnetic moments under pressure", "method": {"name": "r²SCAN+rVV10, from cells of slightly less and more volume with the shape and atoms relaxed, at 0 K", "program": "dft", "known_error": "In our tests of r²SCAN on three strongly magnetic metals, the net moment's fall with pressure was within 12% of the measured one in two of them, but three times too small in YFe₂, and in 29 crystals whose d ln m/d ln V was 1 or more, another meta-GGA found no magnetic order in half, and typically differed by a factor of two in the rest."}, "notes": ["Its molecules, chains or layers are only weakly bound to one another, so the modulus, and any slope per GPa, is rough.", "The values leave out spin–orbit coupling."], "caution": "The crystal's structure or ground state is in some doubt; see the notes after the results.", "values": {"log_moment_slope_with_log_volume": 4.57, "hydrostatic_bulk_modulus_GPa": 30.9}, "structure": {"cell": {"a": 7.36, "b": 3.788, "c": 10.15, "beta": 106.9}, "sites": [["Ni", "2e", 0.0433, 0.25, 0.4335], ["Ni", "2e", 0.5931, 0.25, 0.0853], ["Ti", "2e", 0.1963, 0.25, 0.6995], ["Te", "2e", 0.5705, 0.25, 0.8336], ["Te", "2e", 0.7253, 0.25, 0.4951], ["Te", "2e", 0.9546, 0.25, 0.1699]], "relaxed_in": "r²SCAN+rVV10", "starting_structure": "a calculated one from the Alexandria database"}, "ground_state": {"method": "r²SCAN+rVV10", "program": "dft", "energy_above_hull_meV_per_atom": 3, "magnetic_order": "antiferromagnetic", "kind_of_order_is_decided_in_this_method": false}, "notes_on_the_results": {"notes": ["With 2% less and more volume (steps of 0.02 in ln V), and the shape and atoms relaxed, in the same magnetic order, the pressure changes by +0.68 and −0.56 GPa, which is a bulk modulus of 30.9 GPa. Each 1% of volume changes a by 0.53%, b by 0.15% and c by 0.46%, and the angles too.", "The integral of the spin density's size, which is 0.14 μB per atom, changes by −10.50% when squeezed and by +7.78% when stretched, so d ln m/d ln V is 4.57.", "The remaining notes are on the crystal's structure and ground state.", "The magnetic order is undecided, since the lowest states are too close to rank with confidence. DFT often gives a metal weak moments that the real one lacks, so this one's may not be real."]}, "run_times": {"this_property": ["r²SCAN+rVV10 relaxation in a fixed cell, 9 runs (24 atoms, 168 k-points, spin-polarised): from 78 s (1 step) to 3.4 min (5 steps) on 16 vCPUs (AMD EPYC), summing to 22 min."]}}